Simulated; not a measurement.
{"formula": "C3H7FeN2O2S", "space_group": "P-1", "property": "band gap and magnetic moments under pressure", "method": {"name": "r²SCAN+rVV10, from cells of slightly less and more volume with the shape and atoms relaxed, at 0 K", "program": "dft", "known_error": "In our tests of r²SCAN on nine mostly stiff crystals without moments, the gap's dE/d ln V was on average 1.0 eV from the measured one and its dE/dP 7 meV per GPa, though a soft crystal's error per GPa can be many times that, and those tests say nothing of a magnet's slopes."}, "notes": ["Its molecules, chains or layers are only weakly bound to one another, so the modulus, and any slope per GPa, is rough.", "The remaining notes are on the crystal's structure and ground state.", "Without a U, the gap in r²SCAN+rVV10 of a compound with moments on an open d shell can be several times too narrow.", "r²SCAN+rVV10 can choose the wrong magnetic order, or give one to a crystal that really has none."], "caution": "Some of these results are doubtful; see the notes after them.", "structure": {"cell": {"a": 4.909, "b": 7.698, "c": 9.267, "alpha": 78.15, "beta": 81.43, "gamma": 80.96}, "sites": [["Fe", "2i", 0.0017, 0.1241, 0.3775], ["C", "2i", -0.0034, 0.251, 0.8442], ["C", "2i", 0.0589, 0.719, 0.3166], ["C", "2i", 0.2032, 0.6201, 0.0729], ["O", "2i", 0.4057, 0.5782, 0.6664], ["O", "2i", 0.4171, 0.1054, 0.1369], ["N", "2i", 0.2497, 0.708, 0.6387], ["N", "2i", 0.2568, 0.1054, 0.2431], ["H", "2i", 0.0266, 0.8874, 0.1027], ["H", "2i", 0.0263, 0.5834, 0.3738], ["H", "2i", 0.1697, 0.6434, 0.9564], ["H", "2i", 0.1776, 0.4811, 0.122], ["H", "2i", 0.2121, 0.2684, 0.8485], ["H", "2i", 0.271, 0.738, 0.3253], ["H", "2i", 0.4183, 0.6369, 0.0767], ["S", "2i", 0.182, 0.1291, 0.5813]], "relaxed_in": "r²SCAN+rVV10", "starting_structure": "a measured one from the Crystallography Open Database"}, "values": {"gap_slope_with_pressure_meV_per_GPa": -70.6, "gap_slope_with_log_volume_eV": 0.77, "least_direct_gap_slope_with_log_volume_eV": 0.99, "log_moment_slope_with_log_volume": 2.42, "hydrostatic_bulk_modulus_GPa": 11.0}, "ground_state": {"method": "r²SCAN+rVV10", "program": "dft", "energy_above_hull_meV_per_atom": 386, "band_gap_eV": 1.84, "magnetic_order": "antiferromagnetic"}, "notes_on_the_results": {"notes": ["With 2% less and more volume (steps of 0.02 in ln V), and the shape and atoms relaxed, in the same magnetic order, the pressure changes by +0.24 and −0.20 GPa, which is a bulk modulus of 11.0 GPa. Each 1% of volume changes a by 0.33%, b by 0.35% and c by 0.36%, and the angles too.", "The r²SCAN+rVV10 gap changes by −16 meV when squeezed and by +15 meV when stretched, so dE/d ln V is 0.77 eV and dE/dP is −70.6 meV per GPa.", "The least direct gap changes by −21 meV when squeezed and by +19 meV when stretched, so its dE/d ln V is 0.99 eV and its dE/dP is −90.2 meV per GPa.", "The integral of the spin density's size, which is 0.11 μB per atom, changes by −5.26% when squeezed and by +4.43% when stretched, so d ln m/d ln V is 2.42.", "A slope of under 1 eV in the volume is within the method's error, so even its sign is unsure.", "The remaining notes are on the crystal's structure and ground state.", "Its volume ends 6% smaller than in the measured structure from which it began. The calculation leaves out thermal and zero-point expansion."]}, "run_times": {"this_property": ["r²SCAN+rVV10 relaxation in a fixed cell, 11 runs (32 atoms, 112 k-points, spin-polarised): from 69 s (1 step) to 6.3 min (7 steps) on 16 vCPUs, summing to 44 min.", "r²SCAN+rVV10 single point with band energies, 3 runs (32 atoms, 112 k-points, spin-polarised): from 49 s (bands at 68 k-points) to 1.8 min (bands at 37 k-points) on 16 vCPUs, summing to 3.8 min.", "Together these used 13 vCPU-hours."]}}